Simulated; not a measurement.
{"formula": "Gd3Fe4AmO12", "space_group": "Pm", "property": "band gap", "method": {"name": "HSE06, without phonons or spin–orbit coupling", "program": "our DFT code", "known_error": "We have no test on such magnets, and in our tests on four magnetic dioxides of actinides HSE06 missed the measured gap by 0.3 eV on average."}, "notes": ["The least direct gap is taken within one spin.", "With americium this gap may depend on the code: in our one test, of its diiodide, VASP's was 0.4 eV narrower than our DFT code's.", "Excitations within a partly filled d shell can absorb light far below this gap.", "Spin–orbit coupling, which is left out, splits a partly filled f shell, and may change this gap markedly.", "Coordinates of k are in the reciprocal axes of the conventional cell.", "The remaining notes are on the crystal's structure and ground state.", "Nearly all the compounds of Am from which the hull is built are copies of like elements' compounds, so a missing competing phase is likelier than usual.", "A partly filled 5f shell has several states in r²SCAN, and a calculation can end in one that is up to 0.1 eV per atom above the lowest, with another gap and another ranking of the magnetic orders. In our tests against measurement, r²SCAN bound trivalent americium too weakly, by about 0.8 eV for each Am atom, and tetravalent by 0.4. So it can make americium divalent where it really isn't.", "The ground state's moments on americium are the spins alone, without the orbital moments that spin–orbit coupling brings. In trivalent americium, the usual kind, the orbital moment cancels the spin, so americium may really have no moment.", "r²SCAN puts the filled 5f levels of americium too high and the empty ones too low, so the real gap may be much wider than r²SCAN's, as it was by 1.5 to 2 eV in our tests of three dioxides.", "r²SCAN+U can choose the wrong magnetic order, or give one to a crystal that really has none."], "caution": "The crystal's structure or ground state is in some doubt; see the notes after the results.", "values": {"band_gap_eV": 3.16, "gap_type": "indirect, but nearly direct", "valence_top_at": "Γ", "conduction_bottom_at": "zone-boundary point k = (0.5, 0.5, 0)", "least_direct_gap_eV": 3.17, "least_direct_gap_at": "zone-boundary point k = (0.5, 0.5, 0)", "band_gap_with_spin_orbit_eV": null, "sizes_of_the_largest_moments_within_atomic_spheres_μB": {"Gd": 6.87, "Am": 5.38, "Fe": 3.98}}, "structure": {"cell": {"a": 5.374, "b": 7.702, "c": 5.613, "beta": 90.16}, "sites": [["Gd", "1a", 0, 0, 0], ["Gd", "1a", 0.4694, 0, 0.5046], ["Gd", "1b", 0.4995, 0.5, 0.6268], ["Fe", "2c", 0.4853, 0.2482, 0.0663], ["Fe", "2c", 0.9833, 0.2493, 0.5631], ["Am", "1b", 0.9741, 0.5, 0.1183], ["O", "1a", 0.5877, 0, 0.102], ["O", "1a", 0.8819, 0, 0.5979], ["O", "1b", 0.0848, 0.5, 0.5411], ["O", "1b", 0.393, 0.5, 0.0313], ["O", "2c", 0.1799, 0.1976, 0.2631], ["O", "2c", 0.2855, 0.1956, 0.7656], ["O", "2c", 0.6765, 0.3005, 0.3713], ["O", "2c", 0.786, 0.2977, 0.8664]], "relaxed_in": "r²SCAN+U (U = 2.5 eV on Fe)", "starting_structure": "a guess, made by putting other elements into another crystal's structure, with its cell estimated from like compounds, by learned potentials and a fit to DFT's volumes"}, "ground_state": {"method": "r²SCAN+U", "program": "our DFT code", "energy_above_hull_meV_per_atom": 7, "band_gap_eV": 0.69, "band_gap_with_spin_orbit_eV": 0.5, "magnetic_order": "ferrimagnetic", "kind_of_order_is_decided_in_this_method": false}, "notes_on_the_results": {"notes": ["Both edges belong to the minority spin.", "HSE06 with spin–orbit coupling isn't set up here for magnets. The change that the coupling makes in r²SCAN+U would leave a gap of 2.97 eV, but what it does to this partly filled shell there needn't hold in HSE06.", "The remaining notes are on the crystal's structure and ground state.", "The lowest calculated mixture of competing phases rests on the fitted energy of Fe, with which that metal's compounds are usually off by 0.1 eV for each of its atoms, and seldom by over 0.3. Alloys and other metal-rich compounds of Fe are left out in r²SCAN+U, and one of them might lower the mixture.", "The magnetic order is undecided, since the lowest states are too close to rank with confidence."]}, "run_times": {"this_property": ["Our DFT code, HSE06 single point, 2 runs (20 atoms, 32 k-points, spin-polarised): 7.3 to 9.6 min each on 16 vCPUs (Intel Xeon).", "Our DFT code, PBEsol+U single point, 2 runs (20 atoms, 12 k-points, spin-polarised): 41 to 57 s each on 4 vCPUs (Intel Xeon).", "Our DFT code, PBEsol+U search for the lowest filling of the orbitals (20 atoms, 12 k-points, spin-polarised, light settings): 2.6 min on 4 vCPUs (Intel Xeon).", "Together these used 4.8 vCPU-hours."]}}